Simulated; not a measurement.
{"formula": "SrLaCuSe3", "space_group": "Cmcm", "property": "phonon spectrum", "method": {"name": "harmonic phonons by finite displacements in r²SCAN+rVV10", "program": "Our DFT code for the forces and phonopy 4.13 for the interpolation, with our own scripts for the force constants and sums", "known_error": "In our tests of r²SCAN, 11 of 136 crystals with a measured structure had an imaginary mode, and in 7 crystals whose lowest mode was at 20i to 73i cm⁻¹, VASP's lay within 9 cm⁻¹ of it."}, "notes": ["The force constants are from frozen waves at 6 distinct wavevectors, on a superlattice that is at least 8 Å across.", "The LO–TO splitting is from Born charges and ε∞ found by perturbation theory in our DFT code with r²SCAN.", "The optical frequencies at Γ are without the shift of the longitudinal modes.", "The zone's boundary is listed only where a wave doubles the cell.", "The dispersion's lines are in the reciprocal axes of the conventional cell, and run from Γ up to the wave that doubles the primitive cell. A point with * is interpolated, which is least sure for the lowest branches, and can make a real mode imaginary. At ζ = 0 the longitudinal modes have their shift for that direction. On a superlattice under 10 Å across, a low mode with * can be off by half or more, as one was in our test of HfVGe.", "A negative frequency is an imaginary one.", "Wavevectors q are in the reciprocal axes of the conventional cell. After ≡ comes the shortest equivalent one.", "The remaining notes are on the crystal's structure and ground state.", "r²SCAN+rVV10 puts Cu's and Ag's filled d levels too high, so such a compound's gap is typically 0.6 to 1.1 eV too narrow, and can close."], "caution": "Some of these results are doubtful; see the notes after them.", "values": {"has_imaginary_modes": true, "most_imaginary_frequency_cm-1": -25, "most_imaginary_at": "q = (1, 0, 0) ≡ (0, 1, 0)", "highest_frequency_cm-1": 215, "optical_frequencies_at_gamma_cm-1": [46, 59, 60, 60, 66, 73, 85, 86, 91, 96, 101, 104, 108, 120, 125, 133, 135, 136, 139, 143, 147, 151, 151, 154, 159, 165, 173, 177, 178, 178, 180, 182, 191], "highest_longitudinal_frequency_at_gamma_cm-1": 215, "frequencies_at_zone_boundary_cm-1": {"q = (1, 0, 0) ≡ (0, 1, 0)": [-25, 35, 47, 61, 64, 66, 66, 66, 66, 69, 77, 85, 92, 93, 99, 109, 116, 126, 131, 134, 140, 147, 148, 150, 151, 153, 159, 163, 166, 166, 173, 177, 181, 186, 194, 203], "q = (0, 0, 1/2)": [20, 20, 33, 33, 52, 52, 71, 71, 83, 83, 96, 96, 97, 97, 104, 104, 116, 116, 136, 136, 136, 136, 145, 145, 154, 154, 158, 158, 172, 172, 179, 179, 179, 179, 206, 206], "q = (1, 0, 1/2) ≡ (0, 1, 1/2)": [33, 33, 54, 54, 60, 60, 66, 66, 69, 69, 88, 88, 90, 90, 100, 100, 128, 128, 129, 129, 138, 138, 151, 151, 151, 151, 161, 161, 166, 166, 169, 169, 194, 194, 198, 198], "q = (1/2, 1/2, 0)": [54, 65, 66, 66, 72, 75, 78, 80, 81, 83, 84, 96, 98, 99, 104, 112, 128, 136, 140, 148, 151, 152, 153, 154, 157, 158, 159, 164, 167, 168, 172, 173, 173, 178, 184, 186], "q = (1/2, 1/2, 1/2)": [63, 63, 71, 71, 73, 73, 77, 77, 83, 83, 91, 91, 99, 99, 104, 104, 132, 132, 140, 140, 150, 150, 155, 155, 159, 159, 163, 163, 165, 165, 171, 171, 182, 182, 185, 185]}, "dispersion_cm-1": {"(ζ, 0, 0)": {"ζ = 0": [0, 0, 0, 46, 59, 60, 60, 67, 74, 85, 86, 91, 96, 101, 104, 108, 120, 125, 133, 135, 137, 139, 143, 151, 151, 154, 159, 165, 173, 177, 178, 178, 180, 182, 191, 207], "ζ = 1/2*": [54, 65, 66, 70, 71, 72, 78, 78, 82, 83, 84, 96, 98, 103, 104, 107, 132, 136, 138, 149, 150, 152, 153, 154, 154, 159, 161, 165, 166, 170, 172, 172, 174, 177, 184, 186], "ζ = 1": [-25, 35, 47, 61, 64, 66, 66, 66, 66, 69, 77, 85, 92, 93, 99, 109, 116, 126, 131, 134, 140, 147, 148, 150, 151, 153, 159, 163, 166, 166, 173, 177, 181, 186, 194, 203]}, "(0, ζ, 0)": {"ζ = 0": [0, 0, 0, 46, 59, 60, 60, 67, 73, 86, 89, 91, 96, 101, 104, 108, 123, 132, 133, 135, 136, 139, 143, 147, 151, 151, 154, 165, 168, 173, 177, 178, 180, 182, 186, 210], "ζ = 1/2*": [-10, 30, 35, 41, 60, 61, 62, 66, 71, 82, 84, 89, 92, 97, 99, 111, 123, 130, 132, 135, 137, 140, 148, 149, 149, 152, 156, 165, 168, 170, 173, 179, 181, 185, 189, 207], "ζ = 1": [-25, 35, 47, 61, 64, 66, 66, 66, 66, 69, 77, 85, 92, 93, 99, 109, 116, 126, 131, 134, 140, 147, 148, 150, 151, 153, 159, 163, 166, 166, 173, 177, 181, 186, 194, 203]}, "(0, 0, ζ)": {"ζ = 0": [0, 0, 0, 48, 59, 60, 60, 67, 73, 85, 91, 93, 96, 101, 107, 108, 120, 125, 133, 135, 136, 139, 143, 147, 151, 154, 159, 164, 165, 176, 178, 178, 180, 182, 191, 214], "ζ = 1/4*": [7, 17, 26, 42, 48, 59, 67, 73, 73, 86, 92, 95, 95, 99, 103, 112, 117, 120, 134, 135, 136, 138, 144, 146, 152, 154, 158, 160, 169, 175, 177, 178, 179, 181, 197, 212], "ζ = 1/2": [20, 20, 33, 33, 52, 52, 71, 71, 83, 83, 96, 96, 97, 97, 104, 104, 116, 116, 136, 136, 136, 136, 145, 145, 154, 154, 158, 158, 172, 172, 179, 179, 179, 179, 206, 206]}}, "density_of_states": {"bin_width_cm-1": 20, "percent_of_modes": [0, 2, 6, 15, 15, 8, 10, 18, 18, 7, 1], "percent_imaginary": 0.1}, "mean_frequency_cm-1": null, "zero_point_energy_meV_per_atom": null, "vibrational_entropy_J_per_K_mol_atoms": null, "isochoric_heat_capacity_J_per_K_mol_atoms": null}, "structure": {"cell": {"a": 4.183, "b": 13.425, "c": 11.145}, "sites": [["Sr", "4c", 0, 0.2503, 0.25], ["La", "4a", 0, 0, 0], ["Cu", "4c", 0, 0.5297, 0.25], ["Se", "4c", 0, 0.9225, 0.25], ["Se", "8f", 0, 0.3558, 0.5788]], "relaxed_in": "r²SCAN+rVV10", "starting_structure": "a calculated one from the Open Quantum Materials Database"}, "ground_state": {"method": "r²SCAN+rVV10", "program": "our DFT code", "energy_above_hull_meV_per_atom": 21, "magnetic_order": "none"}, "notes_on_the_results": {"notes": ["There are imaginary modes at 1 of the 6 wavevectors that were calculated. The lowest calculated mode is 25i cm⁻¹ at the zone-boundary point q = (1, 0, 0) ≡ (0, 1, 0). It has 36% of its kinetic energy on Se, 36% on Sr and 24% on La. Sr moves furthest. So the crystal would distort at 0 K, unless zero-point motion prevents it. Heat can make such a structure stable, which harmonic phonons can't show.", "The sums over the modes don't count as values, since they need every mode to be real. With every imaginary mode, which is 0.1% of all, taken as a real one of the same size, the sums over the zone give a mean frequency of 123 cm⁻¹, a zero-point energy of 22.8 meV per atom, and at 298 K an entropy of 40.6 and a heat capacity of 24.1 J/(K·mol of atoms).", "The remaining notes are on the crystal's structure and ground state.", "The crystal lies 21 meV per atom above another structure of this formula, one built by analogy with a form of SrLaCuS₃, in space group Pnma."]}, "run_times": {"this_property": ["Our DFT code, r²SCAN+rVV10 single point (12 atoms, 96 k-points): 28 s on 4 vCPUs (AMD EPYC).", "Our DFT code, r²SCAN+rVV10 single point, 55 runs: from 10 s (12 atoms, 96 k-points) to 50 s (24 atoms, 48 k-points) on 16 vCPUs (AMD EPYC), summing to 28 min.", "Our DFT code, r²SCAN DFPT permittivity and Born charges with their ground state (12 atoms, 81 k-points, further k-points of its own for the field's response): 65 s on 16 vCPUs (AMD EPYC).", "phonopy, phonon spectrum and thermal properties from given force constants (12 atoms): 3 s on 4 vCPUs (AMD EPYC).", "phonopy, phonon density of states from given force constants (12 atoms): 2 s on 4 vCPUs (AMD EPYC).", "phonopy, phonon dispersion from given force constants (12 atoms): 2 s on 4 vCPUs (AMD EPYC).", "Together these used 7.9 vCPU-hours."]}}